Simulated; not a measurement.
{"formula": "Ga4Sb2O9", "space_group": "Pbam", "property": "Mössbauer parameters", "of": {"nucleus": "121Sb"}, "method": {"name": "r²SCAN", "program": "dft", "known_error": "In our tests its isomer shifts missed 16 measured ones by 0.5 mm/s on average, and its quadrupole couplings missed 83 measured ones of various elements, three of them Sb's, by 10% in the median."}, "notes": ["The parameters are for atoms at rest. Velocities are for the γ ray of 37.13 keV. The coupling is eQVzz, for the ground level's tabulated quadrupole moment Q of −543 mb (Stone, IAEA, INDC(NDS)-0833, 2021).", "The isomer shift is against InSb, from the density at the nucleus by a straight line that is fitted to the measured shifts of 16 sites. In our tests that line put InSb itself at +0.47 mm/s, and not at zero. How well it ranks similar crystals hasn't been tested.", "Spin–orbit coupling is left out, which can move the gradients at and beside Sb. In our tests it moved some heavy elements' by next to nothing, and Bi's in Bi₂Se₃ by over half.", "The remaining notes are on the crystal's structure and ground state.", "The gap in r²SCAN is typically 20 to 30% too narrow, by our tests."], "values": {"sites": {"Sb": {"isomer_shift_mm_per_s": -4.54, "quadrupole_coupling_mm_per_s": 15.67, "Vzz_1e21_V_per_m2": -35.7, "asymmetry": 0.09, "Vzz_axis": "at 51° to its shortest bond (to O)"}}}, "structure": {"cell": {"a": 8.041, "b": 8.121, "c": 5.875}, "sites": [["Ga", "4e", 0, 0, 0.2418], ["Ga", "4g", 0.1523, 0.3391, 0], ["Sb", "4h", 0.1855, 0.6727, 0.5], ["O", "2c", 0, 0.5, 0], ["O", "4g", 0.1274, 0.9013, 0], ["O", "4h", 0.1431, 0.9221, 0.5], ["O", "8i", 0.1406, 0.2033, 0.2588]], "relaxed_in": "r²SCAN", "starting_structure": "a guess, made by putting other elements into another crystal's structure, and relaxing or resizing it with learned potentials"}, "ground_state": {"method": "r²SCAN", "program": "dft", "energy_above_hull_meV_per_atom": 0, "magnetic_order": "none"}, "notes_on_the_results": {"notes": ["By Löwdin's projections, Sb's valence shell holds 1.66 s and 1.80 p electrons, of which the p orbital along the axis of Vzz holds 0.82 electrons, and the two across it 0.49 each on average. These counts move charge from anions to cations, so they compare only between sites with like neighbours, and to about 0.03 electron. In our tests such counts followed large changes of a gradient, but not always those of about 10%. In a few test crystals an s electron was worth about −19 mm/s of shift, and a p electron +1."]}, "run_times": {"this_property": ["r²SCAN single point with electric field gradients (30 atoms, 120 k-points): 14 s on 16 vCPUs (AMD EPYC).", "r²SCAN single point (30 atoms, 120 k-points): 17 s on 16 vCPUs (AMD EPYC).", "Together these used 8.3 vCPU-minutes."]}}